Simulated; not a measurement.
{"formula": "BiHgSbS4", "space_group": "C2/m", "property": "spin–orbit splittings at the band edges", "method": {"name": "r²SCAN with spin–orbit coupling", "program": "dft", "known_error": "In our tests on 11 semiconductors with no atom heavier than tellurium, r²SCAN's split-off energies were typically 5% under the measured ones (in Carrier and Wei, arXiv:cond-mat/0403409), while its gaps are usually too narrow, and its spin splittings have had only one test against measurement (Sakano et al., arXiv:1205.3005)."}, "notes": ["The bands, and so the gap, were made self-consistent with spin–orbit coupling, with no atom moved.", "The crystal has an inversion, which with time reversal keeps every level twofold, so no band's spins are split.", "Coordinates of k are in the reciprocal axes of the conventional cell.", "The remaining notes are on the crystal's structure and ground state.", "Without spin–orbit coupling, the gap in r²SCAN+rVV10 of a compound of Pb, Bi or Po can be far wider than the real one, as it is in PbTe and Bi₂Te₃.", "With spin–orbit coupling a gap in r²SCAN+rVV10 is usually too narrow, so it needn't be nearer the real one than the gap without."], "values": {"r²SCAN_gap_without_the_coupling_eV": 1.28, "r²SCAN_gap_with_the_coupling_eV": 1.06, "valence_top_at": "zone-boundary point k = (1, 0, 0)", "conduction_bottom_at": "zone-boundary point k = (1, 0, 0)", "valence_spin_splitting_meV": 0, "valence_spin_splitting_coefficient_α_eV_Å": 0, "conduction_spin_splitting_meV": 0, "conduction_spin_splitting_coefficient_α_eV_Å": 0}, "structure": {"cell": {"a": 14.295, "b": 4.007, "c": 14.074, "beta": 118.98}, "sites": [["Bi", "4i", 0.2254, 0, 0.368], ["Hg", "2a", 0, 0, 0], ["Hg", "2c", 0, 0, 0.5], ["Sb", "4i", 0.3487, 0, 0.1325], ["S", "4i", 0.006, 0, 0.8349], ["S", "4i", 0.1564, 0, 0.6714], ["S", "4i", 0.306, 0, 0.9386], ["S", "4i", 0.3742, 0, 0.572]], "relaxed_in": "r²SCAN+rVV10", "starting_structure": "a calculated one, made by putting other elements into a structure from the Materials Project or the Crystallography Open Database and relaxing it with the learned potential PET-OMat"}, "ground_state": {"method": "r²SCAN+rVV10", "program": "dft", "energy_above_hull_meV_per_atom": 5, "magnetic_order": "none"}, "notes_on_the_results": {"notes": ["Without the coupling, neither edge is a threefold level that lies clear of the other bands, so no split-off energy is given."]}, "run_times": {"this_property": ["r²SCAN single point (14 atoms, 36 k-points): 13 s on 4 vCPUs (Intel Xeon).", "r²SCAN single point (14 atoms, 135 k-points): 6 s on 16 vCPUs (AMD EPYC).", "r²SCAN single point with band energies (14 atoms, 36 k-points, bands at 75 k-points): 10 s on 16 vCPUs (AMD EPYC).", "r²SCAN single point with band energies (14 atoms, 36 k-points, bands at 5 k-points): 17 s on 4 vCPUs (Intel Xeon).", "r²SCAN+SOC single point with band energies (14 atoms, 36 k-points, with a search for the band edges over many further k-points): 14 s on 16 vCPUs (AMD EPYC).", "Together these used 10 vCPU-minutes."]}}